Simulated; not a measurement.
{"formula": "Sr2NF", "space_group": "Fd-3m", "property": "electric field gradients and quadrupole couplings", "method": {"name": "r²SCAN", "program": "dft", "known_error": "In our tests on 74 crystals, 83 quadrupole couplings of various elements lay typically 10% from the measured ones, and within 25% four times in five, though small ones can be far off."}, "notes": ["The gradients are for atoms at rest. Vzz is the tensor's principal value of largest size. A coupling is the size of eQVzz/h, for the isotope's tabulated quadrupole moment Q (Stone, IAEA, INDC(NDS)-0833, 2021).", "The remaining notes are on the crystal's structure and ground state.", "The gap in r²SCAN is typically 20 to 30% too narrow, by our tests."], "structure": {"origin_choice": 2, "cell": {"a": 10.643}, "sites": [["Sr", "32e", 0.2411, 0.2411, 0.2411], ["N", "16c", 0, 0, 0], ["F", "16d", 0.5, 0.5, 0.5]], "relaxed_in": "r²SCAN", "starting_structure": "a calculated one from the Open Quantum Materials Database"}, "values": {"sites": {"Sr": {"Vzz_1e21_V_per_m2": 5.33, "asymmetry": 0.0, "isotope": "87Sr", "quadrupole_coupling_size_MHz": 39.3, "highest_NQR_line_MHz": 6.56}, "N": {"Vzz_1e21_V_per_m2": -0.85, "asymmetry": 0.0, "Vzz_axis": "along ⟨111⟩", "isotope": "14N", "quadrupole_coupling_size_MHz": 0.42, "highest_NQR_line_MHz": 0.315}, "F": {"Vzz_1e21_V_per_m2": 1.24, "asymmetry": 0.0}}}, "ground_state": {"method": "r²SCAN", "program": "dft", "energy_above_hull_meV_per_atom": 0, "magnetic_order": "none"}, "notes_on_the_results": {"notes": ["By Löwdin's projections, N's p orbital along the axis of Vzz holds 1.41 electrons, and the two across it 1.41 each on average. These counts move charge from anions to cations, so they compare only between sites with like neighbours, and to about 0.03 electron. So small an imbalance says little about the gradient."]}, "run_times": {"this_property": ["r²SCAN single point with electric field gradients (16 atoms, 5×5×5 k-mesh): 3 s on 4 vCPUs (AMD EPYC).", "r²SCAN single point (16 atoms, 5×5×5 k-mesh): 5 s on 4 vCPUs (AMD EPYC).", "Together these used 32 vCPU-seconds."]}}